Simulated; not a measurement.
{"property": "capture of carriers at a defect's level", "host": "zinc-blende GaAs", "formula": "GaAs", "space_group": "F-43m", "defect": "O on a site of As next to O on a site of As", "symbol": "O_As–O_As", "level": "(+2/+1)", "method": "Every value is calculated by DFT, and not measured, in our plane-wave PAW DFT code. Each is under its method's name: the screened hybrid HSE06; DD-r²SCAN, which is r²SCAN with a share of 1/ε∞ = 0.086 of unscreened exact exchange; the middle-range hybrid HISS; or plain r²SCAN, whose gap is too narrow. The cell has 216 sites, on r²SCAN's lattice, with one mean-value k-point and smooth cutoffs centred on 510 eV (HSE06 and HISS) and 540 eV (DD-r²SCAN and r²SCAN). The defect's runs and the band edges take large frozen cores for As. Each charge's start came from a search of many sites, shapes and spins in r²SCAN and HSE06, on an earlier build. HSE06 relaxed those starts. To find two states that a downhill path joins, one charge's structure is then given the other charge and relaxed. Each method relaxed both states at those spins, and followed each along the line through the minima, with closed shells kept unpolarised. Lower electronic states were searched for at both minima's structures, and not at the other points. The points take a looser SCF tolerance than the default, which moved a test's energy by under 0.2 meV. Where the carrier leaves its orbital on the defect, the difference of the two curves is extended as a straight line. Levels have Kumagai and Oba's correction (Phys. Rev. B 89, 195205), and count from that method's own band edges. The ions beyond the cell are added, as a second vibration that a point charge displaces, to the relaxation energies, Huang–Rhys factors, light, barriers and cross-sections. Cross-sections follow Alkauskas, Yan and Van de Walle (Phys. Rev. B 90, 075202), on each method's anharmonic curves. All take HSE06's electron–phonon coupling with the bands within 26 meV of the edge, uncorrected for the cell's charge, and a point charge's Sommerfeld factor at HSE06's harmonic mean mass. That analysis is by our own code. There is no spin–orbit coupling, dispersion term, vibrational entropy or narrowing of the gap by vibrations.", "lab_check": {"result": "This kind missed most of the marks that were set before it was compared with measurements. Only its levels passed. The figures are HSE06's, mostly for Si, Ge and GaN, and no gate oxide or silicon nitride was checked.", "levels": "Passed in HSE06 and DD-r²SCAN, and missed in the other two. 55 of 57 were found, and missed by 0.13 eV on average (10% of the gap), and by up to 0.67. DD-r²SCAN's missed by 0.13, HISS's by 0.18 and r²SCAN's by 0.28. Differences within a host missed by 0.14 eV, which is 90% of their mean size, though those over 0.2 eV had the right sign in 93% of pairs. The only three in oxides (Ga₂O₃ and ZnO) were all about 0.4 eV too shallow (34 to 71% of their depth). HSE06's gaps of GaN and AlN are 8% too narrow, and the other hybrids' 5 to 16% too wide. Oxides' gaps may be further off.", "relaxation_energies": "Missed. 20 were too large by 0.17 eV on average (53% of the measured mean), as an offset and not a factor, and the other hybrids' were larger still. In GaN about 0.07 eV of that comes from how the measured ones are defined. Changes within a host were good to 28%, and those over 0.1 eV had the right sign in 96% of pairs. Ten phonon energies were 37% too low, largely as they leave out the ions beyond the cell.", "light": "Missed. All 16 energies were too low, by 0.45 eV on average (17%; DD-r²SCAN's missed by 12% and HISS's by 11%) and by up to 1.3 in ZnO, though changes over 0.2 eV within a host all had the right sign. Ten widths in GaN were within 11% on average, but their order was unreliable.", "cross_sections": "Missed badly. 30 of 44 got a value. The 16 that release under three times their relaxation energy were off by a median factor of 10, and by up to 10⁵. The other 14 were off by a median factor of about 6,000, and by up to 10¹⁰ or more, nearly all too low, as were all 7 at attractive centres.", "barriers": "Missed. The cross-sections' own had a value for only 11, which missed by 0.02 eV on average, or as much as their size. Of the 16 classical barriers on the curves, 8 were under 0.1 eV, and the rest were 0.12 to 2.3 eV. So a high barrier or a small cross-section here doesn't show that the real capture is slow."}, "known_error": "A random sample, of 69 levels of 25 defects, was repeated in HSE06 in a cell about twice as large, at one k-point. In gaps over 2 eV the levels moved by 0.3% of the gap on average, the relaxation energies by 1.5% of their mean and the barriers by 5% of theirs. In narrower gaps those were 1.3%, 7% and 27%, the last mostly in a few cases. Cross-sections typically moved under twofold, but at worst by over 10⁵ (in Ge). By the later, fuller set of those repeats, about one in nine distances between the minima, and one in seven Huang–Rhys factors, moved by 10% or more. Searching 26 crossings in all coordinates changed their barriers by about 20% of their mean, and lowered 5 by over 0.1 eV. In a small cell, VASP's HSE06 repeated 172 sums of the two relaxation energies to 0.3% of their mean in the wider gaps, and to 0.5% in the narrower. In one more it ended in another electronic state, and was 55% higher. A barrier that rests on an extended curve is rough. Searching 61 defects again, with three times the random moves, found a lower state at 7 of their 183 stable charges (4%).", "definitions": "Q is the mass-weighted distance along the straight line from the higher charge's minimum (x = 0) to the lower's (x = 1). A charge's relaxation energy is its energy at the other's structure above its own minimum. Its phonon energy is from the cell's curvature along Q about that minimum, and its Huang–Rhys factor counts the phonons in its relaxation. A barrier on the curves is the least classical energy at which the two states meet, with the carrier at its band's edge. Tunnelling or a crossing off the line can make a real activation energy far lower, and a repulsive centre's field adds to it. Marcus's is (released − λ)²/4λ, for the mean relaxation energy λ, where the two are within twofold. A capture is inverted if it releases more than the final charge's relaxation energy. Light's energies are vertical ones, between the level and that band's edge. They're given where they lie in the gap and both charges keep the carrier on the defect, and don't show that it glows. A width is at half height, for a Gaussian. It takes one vibration along the line for all those in the cell, and so is narrower than they would give wherever soft and stiff ones both take part. A cross-section is for direct capture by many phonons alone, into one final structure, and is the coefficient over √(3kT/m), with the density-of-states mass. It leaves out capture through excited or hydrogen-like states, other vibrations, Auger capture and light, so a real one can be far larger. The carrier is taken to be in its band, though many oxides trap holes by themselves. A host's atom between the sites, with an empty site beside it, has sometimes just swung aside by about 1 Å, with its bonds whole. A small v is a vacancy.", "notes_with_values_in_HSE06_unless_they_name_another_method": ["Some of these results are doubtful; see the notes after them."], "band_gap_eV": {"HSE06": 1.35, "DD-r²SCAN": 1.35, "HISS": 1.72, "r²SCAN": 0.96}, "level_above_valence_band_eV": {"HSE06": 0.92, "DD-r²SCAN": 0.85, "HISS": 1.12, "r²SCAN": 0.63}, "distance_between_the_minima_u½Å": {"HSE06": 4.82, "DD-r²SCAN": 4.65, "HISS": 4.6, "r²SCAN": 4.57}, "longest_move_of_an_atom_Å": {"HSE06": 0.53, "DD-r²SCAN": 0.51, "HISS": 0.51, "r²SCAN": 0.5}, "part_of_each_relaxation_energy_from_ions_beyond_the_cell_eV": 0.01, "states": [{"charge": 2, "net_spin_μB": 0, "structure_in_HSE06": "One O lies 0.59 Å from a 4-fold site of As, with 3 Ga at 1.97 to 2.01 Å. One O lies 0.59 Å from a 4-fold site of As, with 3 Ga at 1.97 to 2.01 Å. Those two atoms are 3.06 Å apart.", "relaxation_energy_eV": {"HSE06": 0.5, "DD-r²SCAN": 0.49, "HISS": 0.56, "r²SCAN": 0.44}, "phonon_energy_meV": {"HSE06": 13, "DD-r²SCAN": 14, "HISS": 15, "r²SCAN": 13}, "Huang_Rhys_factor": {"HSE06": 36.0, "DD-r²SCAN": 35.0, "HISS": 37.0, "r²SCAN": 32.0}}, {"charge": 1, "net_spin_μB": 1, "structure_in_HSE06": "One O lies 0.70 Å from a 4-fold site of As, with 3 Ga at 1.95 to 2.00 Å. One O lies 0.55 Å from a 4-fold site of As, with 3 Ga at 1.98 to 2.01 Å. Those two atoms are 3.01 Å apart.", "relaxation_is_a_rough_one_from_an_extended_curve_in": "HSE06, DD-r²SCAN, HISS and r²SCAN", "relaxation_energy_eV": {"HSE06": 0.26, "DD-r²SCAN": 0.38, "HISS": 0.34, "r²SCAN": 0.22}, "phonon_energy_meV": {"HSE06": 13, "DD-r²SCAN": 14, "HISS": 15, "r²SCAN": 13}, "Huang_Rhys_factor": {"HSE06": 19.0, "DD-r²SCAN": 26.0, "HISS": 22.0, "r²SCAN": 16.0}}], "electron_capture": {"reaction": "O_As–O_As(+2) + e⁻ → O_As–O_As(+1)", "centre": "attractive", "energy_released_eV": {"HSE06": 0.43, "DD-r²SCAN": 0.5, "HISS": 0.6, "r²SCAN": 0.32}, "barrier_rests_on_an_extended_curve_in": "HSE06, DD-r²SCAN, HISS and r²SCAN", "barrier_on_the_curves_eV": {"HSE06": 0.07, "DD-r²SCAN": 0.01, "HISS": 0.12, "r²SCAN": 0.03}, "Marcus's_barrier_eV": {"HSE06": 0.0, "DD-r²SCAN": 0.0, "HISS": 0.01}, "absorbed_light_that_frees_the_carrier_eV": {"HSE06": 0.93, "DD-r²SCAN": 0.99, "HISS": 1.15, "r²SCAN": 0.76}, "doubts_on_the_cross_section": "A value over 7.0e-13 cm² passes what s-wave scattering allows at 300 K, so it only shows that the capture is very fast.", "direct_multiphonon_cross_section_at_300_K_cm²": {"HSE06": 3.9e-13, "DD-r²SCAN": 1.4e-12, "HISS": 7.6e-14, "r²SCAN": 1.3e-12}, "its_range_among_the_hybrids_in_decades": 1.3, "in_HSE06": {"coupling_eV_per_u½Å": 0.065, "coupling_taken_at": "O_As–O_As(+1)", "Sommerfeld_factor_at_300_K": 5.9, "coefficient_at_300_K_cm³_per_s": 1.8e-05, "cross_section_cm²": {"150 K": 2e-13, "450 K": 4.8e-13}, "its_activation_energy_near_300_K_eV": 0.02}}, "hole_capture": {"reaction": "O_As–O_As(+1) + h⁺ → O_As–O_As(+2)", "centre": "repulsive", "energy_released_eV": {"HSE06": 0.92, "DD-r²SCAN": 0.85, "HISS": 1.12, "r²SCAN": 0.63}, "barrier_rests_on_an_extended_curve_in": "r²SCAN", "barrier_on_the_curves_eV": {"HSE06": 0.12, "DD-r²SCAN": 0.09, "HISS": 0.19, "r²SCAN": 0.02}, "Marcus's_barrier_eV": {"HSE06": 0.19, "DD-r²SCAN": 0.1, "HISS": 0.25}, "emitted_light_eV": {"HSE06": 0.42, "DD-r²SCAN": 0.36, "HISS": 0.57, "r²SCAN": 0.2}, "its_width_at_0_K_eV": {"HSE06": 0.19, "DD-r²SCAN": 0.19, "HISS": 0.21}, "direct_multiphonon_cross_section_at_300_K_cm²": {"HSE06": 2.6e-17, "DD-r²SCAN": 5.3e-17, "HISS": 2.9e-18, "r²SCAN": 1.5e-16}, "its_range_among_the_hybrids_in_decades": 1.3, "in_HSE06": {"coupling_eV_per_u½Å": 0.019, "coupling_taken_at": "O_As–O_As(+1)", "Sommerfeld_factor_at_300_K": 0.13, "coefficient_at_300_K_cm³_per_s": 4e-10, "cross_section_cm²": {"150 K": 1e-18, "450 K": 9.4e-17}, "its_activation_energy_near_300_K_eV": 0.1}}, "agreement_between_methods": {"the_level_lies": {"in the gap's upper half": "HSE06, DD-r²SCAN, HISS and r²SCAN"}, "the_lower_barrier_on_the_curves_is": {"neither, within 0.05 eV or both too high": "HSE06 and r²SCAN", "the electron's": "DD-r²SCAN and HISS"}, "the_electron's_capture_is": {"inverted": "HSE06, DD-r²SCAN, HISS and r²SCAN"}, "the_hole's_capture_is": {"inverted": "HSE06, DD-r²SCAN, HISS and r²SCAN"}, "range_of_λ_among_the_hybrids_as_percent_of_its_mean": 16}, "atoms_in_HSE06": {"orbital_that_takes_the_carrier": "By Löwdin's projections at x = 0.4 and one k-point, which can make like atoms differ, it has 31% on Ga6 (mostly p), 6% on Ga4 (mostly p) and 6% on Ga5 (mostly p), and 18% on the half of the atoms that is furthest from the defect.", "bonds_and_near_distances_that_change_most_Å_from_+2_to_+1": ["Ga6–As1 2.393 → 2.465", "Ga6–As2 2.393 → 2.465", "Ga6–As3 2.390 → 2.452", "As3–Ga9 2.482 → 2.445", "As2–Ga8 2.489 → 2.458", "As1–Ga7 2.489 → 2.458"], "columns": "atom | place at x = 0, in Å from the defect's middle | move to x = 1, in Å | moments at x = 0 and 1, in μB | Bader charges likewise", "nearest_atoms": ["O1 | 1.08 -1.08 0.00 | -0.07 0.07 -0.04 | 0.00 0.06 | -1.31 -1.33", "O2 | -1.08 1.08 0.00 | -0.03 0.03 0.01 | 0.00 0.00 | -1.31 -1.31", "Ga1 | 0.00 0.00 1.24 | -0.02 0.02 0.01 | 0.00 0.02 | 1.34 1.34", "Ga2 | -2.57 0.13 -0.97 | 0.00 0.00 0.00 | 0.00 0.00 | 1.06 1.06", "Ga3 | -0.13 2.57 -0.97 | 0.00 0.00 0.00 | 0.00 0.00 | 1.06 1.06", "Ga4 | 0.13 -2.57 -0.97 | 0.01 -0.01 0.03 | 0.00 0.03 | 1.06 1.06", "Ga5 | 2.57 -0.13 -0.97 | 0.01 -0.01 0.03 | 0.00 0.03 | 1.06 1.06", "Ga6 | 3.13 -3.13 2.04 | -0.29 0.29 -0.34 | 0.00 0.37 | 0.79 0.60", "As1 | 4.29 -1.40 3.21 | -0.04 -0.06 -0.04 | 0.00 0.06 | -0.81 -0.81", "As2 | 1.40 -4.29 3.21 | 0.06 0.04 -0.04 | 0.00 0.06 | -0.81 -0.81", "As3 | 4.30 -4.30 0.32 | -0.01 0.01 0.05 | 0.00 0.07 | -0.81 -0.81", "Ga7 | 5.71 -2.86 4.64 | -0.03 0.01 -0.03 | 0.00 0.02 | 0.81 0.81", "Ga8 | 2.86 -5.71 4.64 | -0.01 0.03 -0.03 | 0.00 0.02 | 0.81 0.81", "Ga9 | 5.71 -5.71 1.80 | -0.02 0.02 -0.01 | 0.00 0.03 | 0.81 0.81"]}, "curves_in_HSE06": {"columns": "x | Q in u½Å | the cell's energy in eV above its own minimum, of O_As–O_As(+2) | of O_As–O_As(+1). Brackets mark a point that the curve leaves out, as one charge's electrons are changing their state there or before it, and a dash one that wasn't obtained.", "points": ["-2.17 | -10.44 | 2.565 | –", "-1.60 | -7.72 | 1.400 | –", "-1.07 | -5.14 | 0.611 | (0.811)", "-0.53 | -2.55 | 0.146 | (0.396)", "0.00 | 0.00 | 0.000 | (0.220)", "0.20 | 0.96 | 0.020 | 0.184", "0.40 | 1.93 | 0.080 | 0.129", "0.60 | 2.89 | 0.177 | 0.067", "0.80 | 3.86 | 0.313 | 0.018", "1.00 | 4.82 | 0.484 | 0.000", "1.56 | 7.51 | 1.141 | 0.170", "2.04 | 9.84 | 1.876 | 0.599", "2.60 | 12.52 | (2.720) | 1.368", "3.16 | 15.25 | – | 2.278"]}, "host_crystal": {"primitive_cell_Å": ["2.8340 -2.8341 0.0000", "-2.8340 0.0000 -2.8340", "2.8340 2.8341 0.0000"], "supercell_matrix": [[3, 6, 3], [3, 0, 3], [3, 0, -3]], "nearest_image_Å": 17, "means_over_directions_in_r²SCAN": {"optical_permittivity": 11.67, "static_permittivity": 13.6, "mean_longitudinal_optical_phonon_meV": 36}, "masses_of_one_band_and_valley_in_HSE06": {"electron": {"density_of_states": 0.061, "harmonic_mean": 0.061}, "hole": {"density_of_states": 0.58, "harmonic_mean": 0.13}}}, "notes_on_the_results": {"notes_with_values_in_HSE06_unless_they_name_another_method": ["This O_As–O_As(+1) lies 0.38 eV above the lowest that was found at that charge, and so is metastable. The level between the two charges' lowest states is at 0.54 eV from the valence band's edge.", "O_As–O_As(+1) is never the lowest charge (a negative U), by at least 0.28 eV: +2 and 0 are equal at 0.25 eV from the valence band's edge.", "In DD-r²SCAN the curves leave out one or more points at or between the minima, from where the energy or slope breaks from their trend, so barriers beyond that are less sure.", "In this host bonds that should be equal can come out slightly unequal. "]}, "run_times": ["HSE06 relaxation and search for lower electronic states in our DFT code, 4 runs (216 atoms): 44 to 111 s each on one H100.", "HSE06 in our DFT code: both charges' relaxations, the points of both curves, and the searches for lower electronic states (216 atoms): 538 s on one H100.", "HSE06 relaxation of the perfect supercell, and band edges in the primitive cell, in our DFT code (216 atoms): 16 s on one H100.", "HSE06 electron–phonon couplings with the band edges in our DFT code (216 atoms): 583 s on one H100.", "DD-r²SCAN in our DFT code: both charges' relaxations, the points of both curves, and the searches for lower electronic states (216 atoms): 611 s on one H100.", "DD-r²SCAN relaxation of the perfect supercell, and band edges in the primitive cell, in our DFT code (216 atoms): 33 s on one H100.", "HISS in our DFT code: both charges' relaxations, the points of both curves, and the searches for lower electronic states (216 atoms): 586 s on one H100.", "HISS relaxation of the perfect supercell, and band edges in the primitive cell, in our DFT code (216 atoms): 32 s on one H100.", "r²SCAN in our DFT code: both charges' relaxations, the points of both curves, and the searches for lower electronic states (216 atoms): 3,237 s on 32 vCPUs (Intel Xeon 6975P-C).", "r²SCAN relaxation of the perfect supercell, and band edges in the primitive cell, in our DFT code (216 atoms): 182 s on 32 vCPUs (Intel Xeon)."]}